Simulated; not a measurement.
{"material": "amorphous Al₀.₅Ti₀.₅O₁.₀₇N₀.₄₆ on Ge₇Sn", "family": "amorphous insulators on silicon, germanium and other cubic channels", "design": {"channel": "Ge7Sn", "host": "Al", "guest": "Ti", "share": 0.5, "nitrogen": 0.3}, "what": "one periodic stack of amorphous Al₀.₅Ti₀.₅O₁.₀₇N₀.₄₆ and Ge₇Sn(001), with two interfaces", "formula": "Al30Sn12Ti30Ge76N32O73", "method": "A stack is periodic, with two abrupt interfaces on Ge₇Sn(001), and has no native oxide, interlayer, hydrogen or fixed charge. The insulator has just enough extra anions to take the electrons of the faces' cut bonds. The channel is an unstrained, ordered cell of eight atoms, and not a random alloy. The insulator was melted and quenched between the faces by the learned potential PET-MAD, with every mass set to 25 u, under restraints that keep the channel whole, its back bonds free of anions, the anions apart and the film unpolarised. Then r²SCAN relaxed it for up to about eight steps at one k-point, with the channel's inner planes held, and lined up the two sides by the potentials at their atoms. The insulator's edges are medians over 6 cells of the glass alone, which PET-MAD quenched and r²SCAN relaxed. They are from PBE0 with 1/ε∞ of exact exchange, in one snapshot of PET-MAD's zero-point and 300 K vibrations. The channel's edges are HSE06's at r²SCAN's lattice, with the valence edge raised as spin–orbit coupling raises r²SCAN's. The code is our DFT code, but for the channel's lattice and spin–orbit shift and the glass's ε∞, which are VASP's.", "check_against_measurements": {"summary": "This method failed its check, against internal photoemission from one group on 12 channels and photoemission from seven groups on silicon. Between channels, a change in the insulator's conduction edge over the channel's valence edge was 0.68 eV off (root mean square), where 0.5 was allowed and predicting no change gives 0.70. A change of insulator was 0.69 eV off for electrons, against 0.64, and 0.87 for holes, against 0.92. Without silica, both were about twice as far off as predicting no change. Against internal photoemission, the conduction edges of insulators other than silica lay 0.5 eV too low on silicon, on average, and 0.5 eV too high on germanium. Barriers for holes were 0.7 eV too high on average, and Al₂O₃'s and HfO₂'s on silicon 0.9 to 2.3 eV too high. Nine of the alloy channels weren't compared, SiGe among them. The channel's gap, which the barrier for electrons subtracts, is unchecked, as are the density, the permittivity and the bonds.", "properties": {}}, "caveats": ["The potential feels no long-range field, and it sets where the ions near the interface end up, and so the interface's dipole. Melting eight pairs again in r²SCAN moved their mean barriers by up to 0.7 eV, and the standard errors leave that out.", "A stack has a gap if r²SCAN gives it over 0.3 eV at its one k-point. The others are averaged in, and the mean is unsound if they are the majority.", "By our own rule, a cell is partly crystallised if its cations' strongest Bragg peak is over half a perfect crystal's. Glassy ones have 0.15 to 0.4 of it, and some lie between.", "The hybrid's gaps of these glasses can miss those of real films by about 2 eV either way. Silica's is 9.9 eV against a measured 8.9 (Afanas'ev and Stesmans, 2000)."], "caution": "Some of these results are doubtful; see the notes after them.", "against_photoemission": "This very pair wasn't compared. In the check's Al₂O₃ on Ge₇Sn, the insulator's conduction edge over the channel's valence edge is within 0.1 eV of one group's measured value, and the barrier for holes is 0.97 eV above what follows from that group's gap of the insulator. Nitrogen moves the valence edge, and this design may miss by another amount.", "this_stack": {"electron_barrier_ev": null, "hole_barrier_ev": null, "r2scan_gap_at_one_k_point_ev": 0.102}, "mean_of_all_stacks": {"electron_barrier_ev": null, "hole_barrier_ev": null, "percent_with_a_gap": 40.0}, "partly_crystallised": false, "strongest_bragg_peak_of_the_cations": 0.157, "mean_atom_of_the_channel_faces": {"bonds_to_insulator_anions": 1.938, "bonds_to_insulator_cations": 0.312, "bonds_along_the_face": 0.125, "share_with_under_four_bonds": 0.125}, "largest_force_left_ev_angstrom": 0.355, "quench_ps": 13.8, "structure_from_learned_potential": {"lattice_angstrom": [[11.592, 0.0, 0.0], [0.0, 11.592, 0.0], [0.0, 0.0, 32.145]], "sites_fractional": [["Ge", 0.0268, 0.0531, 0.4593], ["Ge", 0.2249, 0.2754, 0.4617], ["Ge", 0.0448, 0.5338, 0.4455], ["Ge", 0.2452, 0.7341, 0.4325], ["Ge", 0.476, 0.9505, 0.4476], ["Ge", 0.8259, 0.3211, 0.472], ["Ge", 0.5555, 0.5432, 0.4733], ["Ge", 0.7226, 0.7608, 0.4421], ["Ge", 0.1278, 0.3785, 0.4027], ["Sn", 0.3731, 0.1403, 0.4166], ["Ge", 0.117, 0.8916, 0.4092], ["Sn", 0.4016, 0.5921, 0.4018], ["Ge", 0.6412, 0.384, 0.4204], ["Sn", 0.8667, 0.1498, 0.412], ["Ge", 0.6178, 0.8838, 0.3959], ["Sn", 0.8742, 0.6304, 0.4056], ["Ge", 0.0021, 0.2545, 0.3601], ["Ge", 0.2503, 0.0059, 0.3639], ["Ge", 0.0048, 0.7628, 0.3612], ["Ge", 0.2476, 0.493, 0.357], ["Ge", 0.5109, 0.2605, 0.3664], ["Ge", 0.7543, 0.0074, 0.3604], ["Ge", 0.5009, 0.75, 0.3566], ["Ge", 0.7451, 0.4931, 0.3624], ["Ge", 0.125, 0.125, 0.317], ["Ge", 0.375, 0.375, 0.317], ["Ge", 0.125, 0.625, 0.317], ["Ge", 0.375, 0.875, 0.317], ["Ge", 0.625, 0.125, 0.317], ["Ge", 0.875, 0.375, 0.317], ["Ge", 0.625, 0.625, 0.317], ["Ge", 0.875, 0.875, 0.317], ["Ge", 0.0041, 0.9959, 0.2734], ["Ge", 0.2459, 0.2541, 0.2734], ["Ge", 0.0041, 0.4959, 0.2734], ["Ge", 0.2459, 0.7541, 0.2734], ["Ge", 0.5041, 0.9959, 0.2734], ["Ge", 0.7459, 0.2541, 0.2734], ["Ge", 0.5041, 0.4959, 0.2734], ["Ge", 0.7459, 0.7541, 0.2734], ["Ge", 0.125, 0.375, 0.2269], ["Sn", 0.375, 0.125, 0.2269], ["Ge", 0.125, 0.875, 0.2269], ["Sn", 0.375, 0.625, 0.2269], ["Ge", 0.625, 0.375, 0.2269], ["Sn", 0.875, 0.125, 0.2269], ["Ge", 0.625, 0.875, 0.2269], ["Sn", 0.875, 0.625, 0.2269], ["Ge", 0.0041, 0.2541, 0.1803], ["Ge", 0.2459, 0.9959, 0.1803], ["Ge", 0.0041, 0.7541, 0.1803], ["Ge", 0.2459, 0.4959, 0.1803], ["Ge", 0.5041, 0.2541, 0.1803], ["Ge", 0.7459, 0.9959, 0.1803], ["Ge", 0.5041, 0.7541, 0.1803], ["Ge", 0.7459, 0.4959, 0.1803], ["Ge", 0.125, 0.125, 0.1367], ["Ge", 0.375, 0.375, 0.1367], ["Ge", 0.125, 0.625, 0.1367], ["Ge", 0.375, 0.875, 0.1367], ["Ge", 0.625, 0.125, 0.1367], ["Ge", 0.875, 0.375, 0.1367], ["Ge", 0.625, 0.625, 0.1367], ["Ge", 0.875, 0.875, 0.1367], ["Ge", 0.9987, 0.0014, 0.0941], ["Ge", 0.2512, 0.2484, 0.0919], ["Ge", 0.0024, 0.4996, 0.0916], ["Ge", 0.247, 0.7552, 0.0893], ["Ge", 0.5019, 0.9998, 0.0921], ["Ge", 0.7419, 0.2516, 0.0918], ["Ge", 0.5081, 0.4931, 0.0918], ["Ge", 0.7501, 0.7474, 0.0926], ["Ge", 0.1309, 0.3764, 0.0481], ["Sn", 0.3708, 0.1191, 0.0389], ["Ge", 0.1126, 0.8833, 0.0467], ["Sn", 0.3795, 0.6175, 0.0426], ["Ge", 0.6171, 0.3601, 0.0417], ["Sn", 0.8782, 0.1319, 0.0441], ["Ge", 0.636, 0.8843, 0.0511], ["Sn", 0.8553, 0.6004, 0.0409], ["Ge", 0.01, 0.2677, 0.9977], ["Ge", 0.1881, 0.0387, 0.9958], ["Ge", 0.9766, 0.7652, 0.0052], ["Ge", 0.2867, 0.4473, 0.9988], ["Ge", 0.45, 0.2883, 0.9904], ["Ge", 0.7765, 0.9701, 0.9987], ["Ge", 0.5303, 0.7531, 0.005], ["Ge", 0.777, 0.4181, 0.989], ["O", 0.4383, 0.0847, 0.6585], ["Al", 0.7215, 0.6042, 0.5494], ["Ti", 0.0796, 0.6117, 0.8019], ["O", 0.1815, 0.0367, 0.8057], ["O", 0.7128, 0.9797, 0.9487], ["O", 0.7601, 0.5392, 0.7732], ["Al", 0.9942, 0.2047, 0.6117], ["N", 0.8605, 0.3293, 0.7197], ["O", 0.6413, 0.5149, 0.5172], ["O", 0.8564, 0.7456, 0.6227], ["O", 0.9405, 0.3329, 0.8763], ["N", 0.497, 0.1869, 0.7279], ["N", 0.2644, 0.1721, 0.7465], ["Al", 0.9356, 0.6971, 0.5782], ["Al", 0.3029, 0.7349, 0.849], ["Ti", 0.8034, 0.7185, 0.7749], ["Al", 0.3191, 0.1, 0.7978], ["Al", 0.7037, 0.9751, 0.806], ["O", 0.3773, 0.8201, 0.4502], ["Ti", 0.9553, 0.4323, 0.5403], ["Al", 0.3288, 0.6724, 0.7583], ["N", 0.3886, 0.9871, 0.7648], ["N", 0.5718, 0.5796, 0.8221], ["Ti", 0.9353, 0.0458, 0.8473], ["N", 0.8497, 0.2756, 0.5251], ["O", 0.8181, 0.8358, 0.4737], ["Al", 0.1527, 0.5719, 0.6994], ["Ti", 0.635, 0.0863, 0.7212], ["O", 0.6335, 0.8987, 0.6128], ["Ti", 0.6925, 0.819, 0.7037], ["N", 0.5785, 0.9339, 0.7117], ["N", 0.3552, 0.8297, 0.6235], ["O", 0.8909, 0.2769, 0.6415], ["O", 0.4394, 0.5676, 0.7516], ["Al", 0.791, 0.2312, 0.6791], ["O", 0.2645, 0.8891, 0.8636], ["Ti", 0.1984, 0.3488, 0.5618], ["N", 0.4595, 0.992, 0.5765], ["O", 0.4334, 0.3378, 0.652], ["N", 0.667, 0.1231, 0.7806], ["N", 0.1133, 0.169, 0.9726], ["Ti", 0.7472, 0.8232, 0.9327], ["O", 0.6503, 0.2022, 0.6656], ["Ti", 0.4458, 0.7706, 0.5068], ["O", 0.4708, 0.5184, 0.9248], ["Al", 0.1438, 0.1234, 0.9188], ["Ti", 0.254, 0.5527, 0.5119], ["Al", 0.4429, 0.4867, 0.801], ["O", 0.3096, 0.3755, 0.879], ["N", 0.5379, 0.9131, 0.498], ["O", 0.8017, 0.3344, 0.8051], ["O", 0.024, 0.0971, 0.8889], ["Ti", 0.1103, 0.6039, 0.9293], ["Ti", 0.8888, 0.4952, 0.7428], ["N", 0.8007, 0.1044, 0.7141], ["Al", 0.1728, 0.5829, 0.6006], ["Al", 0.0322, 0.9504, 0.5842], ["Ti", 0.3415, 0.5348, 0.8982], ["O", 0.6373, 0.5063, 0.6938], ["Al", 0.579, 0.4056, 0.9188], ["N", 0.6587, 0.7171, 0.745], ["O", 0.0227, 0.4827, 0.692], ["O", 0.2053, 0.9849, 0.9427], ["O", 0.2437, 0.9758, 0.6856], ["Ti", 0.427, 0.2581, 0.8799], ["O", 0.109, 0.5083, 0.5509], ["O", 0.7408, 0.7246, 0.827], ["O", 0.0913, 0.2885, 0.7354], ["O", 0.6782, 0.6048, 0.6014], ["Al", 0.7086, 0.7605, 0.6102], ["Al", 0.1488, 0.8984, 0.8273], ["N", 0.1643, 0.6237, 0.4693], ["Al", 0.2307, 0.405, 0.8318], ["O", 0.2253, 0.6626, 0.8943], ["Ti", 0.814, 0.2147, 0.7695], ["Ti", 0.593, 0.924, 0.5527], ["O", 0.0447, 0.3079, 0.5749], ["O", 0.1744, 0.7486, 0.8143], ["O", 0.4081, 0.7958, 0.9729], ["O", 0.0015, 0.9152, 0.8314], ["O", 0.3996, 0.7523, 0.8004], ["Al", 0.3105, 0.912, 0.5736], ["O", 0.318, 0.8262, 0.5281], ["O", 0.2827, 0.1358, 0.8938], ["O", 0.511, 0.7516, 0.5604], ["N", 0.9474, 0.1631, 0.7992], ["O", 0.0821, 0.1785, 0.6555], ["Al", 0.5034, 0.2219, 0.6708], ["N", 0.0392, 0.9231, 0.641], ["O", 0.9435, 0.6731, 0.8184], ["N", 0.7223, 0.4389, 0.9377], ["Al", 0.8687, 0.4338, 0.9102], ["O", 0.0571, 0.6785, 0.6092], ["O", 0.915, 0.6504, 0.7366], ["Ti", 0.5356, 0.2351, 0.7852], ["N", 0.9158, 0.361, 0.968], ["O", 0.7937, 0.5109, 0.8637], ["Ti", 0.4819, 0.9476, 0.6304], ["Al", 0.8859, 0.9758, 0.7287], ["Ti", 0.3605, 0.0722, 0.7169], ["N", 0.1746, 0.9843, 0.5667], ["O", 0.2302, 0.4971, 0.9473], ["N", 0.6268, 0.7429, 0.961], ["O", 0.5813, 0.8822, 0.8048], ["N", 0.8673, 0.8508, 0.9806], ["N", 0.2482, 0.3904, 0.5028], ["Ti", 0.0942, 0.1333, 0.7663], ["O", 0.9559, 0.8395, 0.5553], ["Ti", 0.0027, 0.3255, 0.6904], ["N", 0.1379, 0.1496, 0.4843], ["Al", 0.8459, 0.655, 0.8615], ["Al", 0.6007, 0.5824, 0.6484], ["O", 0.2887, 0.6275, 0.5673], ["N", 0.4909, 0.2764, 0.9368], ["Ti", 0.9826, 0.7882, 0.6598], ["O", 0.8546, 0.7488, 0.9025], ["Ti", 0.605, 0.5434, 0.7469], ["N", 0.8773, 0.5648, 0.552], ["Al", 0.1904, 0.1045, 0.5351], ["O", 0.2426, 0.4318, 0.6074], ["O", 0.2323, 0.607, 0.6529], ["O", 0.9655, 0.4336, 0.4813], ["Ti", 0.4753, 0.8625, 0.757], ["Ti", 0.5691, 0.7374, 0.838], ["O", 0.8026, 0.9005, 0.769], ["O", 0.2537, 0.4355, 0.7013], ["Al", 0.3149, 0.9862, 0.9027], ["N", 0.5718, 0.3939, 0.777], ["O", 0.6437, 0.7286, 0.661], ["O", 0.1219, 0.5126, 0.8401], ["N", 0.5614, 0.3577, 0.8626], ["O", 0.3172, 0.3912, 0.7858], ["O", 0.7839, 0.0146, 0.8494], ["O", 0.4552, 0.9533, 0.9131], ["Al", 0.1024, 0.0345, 0.6764], ["O", 0.1082, 0.7361, 0.6921], ["O", 0.9464, 0.0875, 0.5819], ["Ti", 0.3491, 0.4664, 0.6512], ["O", 0.7373, 0.7698, 0.5516], ["O", 0.132, 0.2908, 0.8197], ["O", 0.6299, 0.8091, 0.886], ["O", 0.9907, 0.4636, 0.7823], ["O", 0.1895, 0.6025, 0.7534], ["O", 0.9779, 0.5479, 0.9108], ["O", 0.3382, 0.5515, 0.8372], ["O", 0.8567, 0.8563, 0.6942], ["N", 0.4534, 0.576, 0.6326], ["O", 0.9373, 0.0191, 0.504], ["Al", 0.8344, 0.8824, 0.5241], ["Al", 0.2446, 0.3316, 0.7418], ["Ti", 0.9767, 0.3288, 0.8243], ["N", 0.357, 0.7797, 0.7174], ["Ti", 0.6675, 0.4465, 0.8299], ["Ti", 0.2584, 0.8099, 0.6762], ["O", 0.4343, 0.7173, 0.8794], ["O", 0.2666, 0.2134, 0.5588], ["O", 0.4112, 0.5987, 0.4958], ["O", 0.5991, 0.6942, 0.4686], ["Al", 0.4063, 0.6895, 0.5974], ["N", 0.4269, 0.1815, 0.8257], ["Al", 0.8566, 0.1169, 0.537], ["N", 0.0348, 0.0322, 0.7289], ["O", 0.7454, 0.0061, 0.5413], ["O", 0.0794, 0.7046, 0.9691], ["Ti", 0.4961, 0.8072, 0.9237]]}, "structure_after_r2scan": {"lattice_angstrom": [[11.592, 0.0, 0.0], [0.0, 11.592, 0.0], [0.0, 0.0, 32.145]], "sites_fractional": [["Ge", 0.0046, 0.0663, 0.4591], ["Ge", 0.2159, 0.2756, 0.4615], ["Ge", 0.0413, 0.5367, 0.4511], ["Ge", 0.2374, 0.7409, 0.4378], ["Ge", 0.4714, 0.9537, 0.4506], ["Ge", 0.8292, 0.3399, 0.4845], ["Ge", 0.5502, 0.5467, 0.4756], ["Ge", 0.7187, 0.7627, 0.4453], ["Ge", 0.1187, 0.3819, 0.4046], ["Sn", 0.3678, 0.1424, 0.4171], ["Ge", 0.1072, 0.8946, 0.4096], ["Sn", 0.3933, 0.602, 0.4036], ["Ge", 0.6448, 0.3575, 0.4116], ["Sn", 0.8384, 0.1688, 0.4105], ["Ge", 0.6147, 0.8865, 0.3983], ["Sn", 0.8689, 0.6289, 0.4086], ["Ge", 0.9976, 0.2531, 0.3606], ["Ge", 0.2467, 0.0034, 0.3646], ["Ge", 0.0012, 0.7591, 0.362], ["Ge", 0.2465, 0.4893, 0.3586], ["Ge", 0.5051, 0.2566, 0.3635], ["Ge", 0.7525, 0.0063, 0.3605], ["Ge", 0.5035, 0.7507, 0.3579], ["Ge", 0.7454, 0.4906, 0.3616], ["Ge", 0.125, 0.125, 0.317], ["Ge", 0.375, 0.375, 0.317], ["Ge", 0.125, 0.625, 0.317], ["Ge", 0.375, 0.875, 0.317], ["Ge", 0.625, 0.125, 0.317], ["Ge", 0.875, 0.375, 0.317], ["Ge", 0.625, 0.625, 0.317], ["Ge", 0.875, 0.875, 0.317], ["Ge", 0.0041, 0.9959, 0.2734], ["Ge", 0.2459, 0.2541, 0.2734], ["Ge", 0.0041, 0.4959, 0.2734], ["Ge", 0.2459, 0.7541, 0.2734], ["Ge", 0.5041, 0.9959, 0.2734], ["Ge", 0.7459, 0.2541, 0.2734], ["Ge", 0.5041, 0.4959, 0.2734], ["Ge", 0.7459, 0.7541, 0.2734], ["Ge", 0.125, 0.375, 0.2269], ["Sn", 0.375, 0.125, 0.2269], ["Ge", 0.125, 0.875, 0.2269], ["Sn", 0.375, 0.625, 0.2269], ["Ge", 0.625, 0.375, 0.2269], ["Sn", 0.875, 0.125, 0.2269], ["Ge", 0.625, 0.875, 0.2269], ["Sn", 0.875, 0.625, 0.2269], ["Ge", 0.0041, 0.2541, 0.1803], ["Ge", 0.2459, 0.9959, 0.1803], ["Ge", 0.0041, 0.7541, 0.1803], ["Ge", 0.2459, 0.4959, 0.1803], ["Ge", 0.5041, 0.2541, 0.1803], ["Ge", 0.7459, 0.9959, 0.1803], ["Ge", 0.5041, 0.7541, 0.1803], ["Ge", 0.7459, 0.4959, 0.1803], ["Ge", 0.125, 0.125, 0.1367], ["Ge", 0.375, 0.375, 0.1367], ["Ge", 0.125, 0.625, 0.1367], ["Ge", 0.375, 0.875, 0.1367], ["Ge", 0.625, 0.125, 0.1367], ["Ge", 0.875, 0.375, 0.1367], ["Ge", 0.625, 0.625, 0.1367], ["Ge", 0.875, 0.875, 0.1367], ["Ge", 0.9944, 0.0032, 0.0936], ["Ge", 0.2526, 0.2459, 0.0935], ["Ge", 0.0028, 0.5, 0.0927], ["Ge", 0.247, 0.757, 0.0905], ["Ge", 0.5024, 0.9978, 0.093], ["Ge", 0.7394, 0.253, 0.0923], ["Ge", 0.5057, 0.4996, 0.0921], ["Ge", 0.7525, 0.7451, 0.0938], ["Ge", 0.1296, 0.3726, 0.0518], ["Sn", 0.3777, 0.1224, 0.0407], ["Ge", 0.1162, 0.8863, 0.0486], ["Sn", 0.3777, 0.6249, 0.042], ["Ge", 0.6202, 0.3719, 0.0447], ["Sn", 0.8657, 0.1279, 0.0429], ["Ge", 0.6268, 0.8692, 0.0539], ["Sn", 0.863, 0.6076, 0.0414], ["Ge", 0.011, 0.2634, 0.0028], ["Ge", 0.1973, 0.0396, 0.0005], ["Ge", 0.9804, 0.7752, 0.0065], ["Ge", 0.2862, 0.4449, 0.0037], ["Ge", 0.4576, 0.2959, 0.9966], ["Ge", 0.7554, 0.9589, 0.0019], ["Ge", 0.5374, 0.7399, 0.001], ["Ge", 0.7844, 0.4303, 0.9943], ["O", 0.4535, 0.0848, 0.6648], ["Al", 0.7249, 0.5929, 0.5544], ["Ti", 0.0979, 0.6065, 0.8056], ["O", 0.1934, 0.0286, 0.8098], ["O", 0.6726, 0.9434, 0.9544], ["O", 0.7733, 0.5277, 0.7774], ["Al", 0.0071, 0.2048, 0.6168], ["N", 0.8734, 0.3185, 0.727], ["O", 0.6464, 0.5158, 0.5173], ["O", 0.8535, 0.7515, 0.6296], ["O", 0.9486, 0.3149, 0.8845], ["N", 0.5098, 0.186, 0.733], ["N", 0.2794, 0.1731, 0.7545], ["Al", 0.9183, 0.7091, 0.5809], ["Al", 0.3276, 0.7348, 0.8548], ["Ti", 0.826, 0.716, 0.7824], ["Al", 0.3311, 0.0954, 0.8048], ["Al", 0.717, 0.9705, 0.8106], ["O", 0.3715, 0.8246, 0.4544], ["Ti", 0.9662, 0.4286, 0.5495], ["Al", 0.3403, 0.6721, 0.7611], ["N", 0.4054, 0.9884, 0.7708], ["N", 0.5906, 0.578, 0.8296], ["Ti", 0.9413, 0.0319, 0.8531], ["N", 0.8597, 0.2815, 0.5354], ["O", 0.8111, 0.8379, 0.478], ["Al", 0.1633, 0.5578, 0.7013], ["Ti", 0.6474, 0.0793, 0.7253], ["O", 0.6311, 0.8952, 0.6153], ["Ti", 0.709, 0.8076, 0.708], ["N", 0.5993, 0.9261, 0.7193], ["N", 0.3548, 0.8374, 0.6272], ["O", 0.9038, 0.2741, 0.6478], ["O", 0.4539, 0.5682, 0.7581], ["Al", 0.8052, 0.2237, 0.6847], ["O", 0.2727, 0.8859, 0.8687], ["Ti", 0.2201, 0.3378, 0.5606], ["N", 0.4596, 0.9994, 0.5804], ["O", 0.456, 0.3455, 0.6598], ["N", 0.6778, 0.1163, 0.7851], ["N", 0.1157, 0.1657, 0.9782], ["Ti", 0.7595, 0.786, 0.9405], ["O", 0.6642, 0.1958, 0.6718], ["Ti", 0.4443, 0.7751, 0.5105], ["O", 0.4768, 0.5239, 0.929], ["Al", 0.1363, 0.1169, 0.924], ["Ti", 0.2548, 0.5513, 0.5155], ["Al", 0.4541, 0.4898, 0.8075], ["O", 0.3237, 0.3697, 0.8815], ["N", 0.536, 0.9174, 0.5012], ["O", 0.8109, 0.3215, 0.8112], ["O", 0.011, 0.0815, 0.8988], ["Ti", 0.1212, 0.6057, 0.9324], ["Ti", 0.9081, 0.4858, 0.7514], ["N", 0.8133, 0.0945, 0.719], ["Al", 0.1609, 0.5984, 0.5991], ["Al", 0.0331, 0.9536, 0.5896], ["Ti", 0.3458, 0.5238, 0.9023], ["O", 0.6397, 0.5053, 0.6975], ["Al", 0.5858, 0.412, 0.925], ["N", 0.6824, 0.709, 0.7503], ["O", 0.0274, 0.4768, 0.7017], ["O", 0.2139, 0.9841, 0.9479], ["O", 0.2541, 0.9843, 0.6914], ["Ti", 0.4515, 0.2576, 0.8842], ["O", 0.121, 0.5024, 0.5574], ["O", 0.7654, 0.7158, 0.8342], ["O", 0.107, 0.2846, 0.7415], ["O", 0.6699, 0.6003, 0.6055], ["Al", 0.7054, 0.7559, 0.6143], ["Al", 0.1609, 0.8894, 0.8315], ["N", 0.1631, 0.6268, 0.4742], ["Al", 0.2333, 0.3809, 0.8369], ["O", 0.247, 0.6627, 0.9008], ["Ti", 0.825, 0.2026, 0.7746], ["Ti", 0.5905, 0.9324, 0.5557], ["O", 0.0673, 0.3029, 0.5814], ["O", 0.1941, 0.742, 0.8184], ["O", 0.453, 0.8335, 0.9683], ["O", 0.0143, 0.9041, 0.8375], ["O", 0.4125, 0.7527, 0.8029], ["Al", 0.3089, 0.9224, 0.5774], ["O", 0.3193, 0.8351, 0.5327], ["O", 0.2618, 0.1341, 0.8937], ["O", 0.5125, 0.7564, 0.5636], ["N", 0.9548, 0.1501, 0.8053], ["O", 0.0941, 0.1782, 0.6613], ["Al", 0.5186, 0.2236, 0.6763], ["N", 0.0472, 0.925, 0.6468], ["O", 0.9699, 0.666, 0.8287], ["N", 0.7321, 0.4382, 0.9422], ["Al", 0.8814, 0.4239, 0.9162], ["O", 0.0512, 0.6963, 0.6091], ["O", 0.948, 0.6429, 0.7509], ["Ti", 0.5485, 0.231, 0.7895], ["N", 0.9227, 0.3653, 0.9742], ["O", 0.8118, 0.4967, 0.868], ["Ti", 0.485, 0.9504, 0.6335], ["Al", 0.9007, 0.9676, 0.7348], ["Ti", 0.3745, 0.0759, 0.7238], ["N", 0.172, 0.9922, 0.5702], ["O", 0.2303, 0.493, 0.9521], ["N", 0.6614, 0.6965, 0.9721], ["O", 0.5984, 0.8751, 0.8106], ["N", 0.8674, 0.8615, 0.983], ["N", 0.2454, 0.3935, 0.501], ["Ti", 0.1065, 0.1314, 0.7729], ["O", 0.9523, 0.8512, 0.5595], ["Ti", 0.0138, 0.3188, 0.6972], ["N", 0.1225, 0.1528, 0.4835], ["Al", 0.8681, 0.638, 0.8678], ["Al", 0.5935, 0.5817, 0.6533], ["O", 0.2857, 0.6381, 0.5712], ["N", 0.4974, 0.2828, 0.9432], ["Ti", 0.9943, 0.786, 0.6619], ["O", 0.8706, 0.7146, 0.9133], ["Ti", 0.6181, 0.5401, 0.7509], ["N", 0.8823, 0.5572, 0.5612], ["Al", 0.1816, 0.1006, 0.5326], ["O", 0.3111, 0.4028, 0.5965], ["O", 0.202, 0.5475, 0.6474], ["O", 0.9769, 0.4392, 0.4907], ["Ti", 0.4883, 0.8604, 0.763], ["Ti", 0.5896, 0.7374, 0.8452], ["O", 0.8222, 0.896, 0.7767], ["O", 0.2677, 0.4292, 0.705], ["Al", 0.3127, 0.994, 0.9045], ["N", 0.5816, 0.392, 0.7837], ["O", 0.6416, 0.7267, 0.6655], ["O", 0.1544, 0.5099, 0.8432], ["N", 0.5752, 0.3554, 0.8693], ["O", 0.3247, 0.395, 0.7928], ["O", 0.79, 0.0063, 0.8557], ["O", 0.4618, 0.0058, 0.9073], ["Al", 0.111, 0.0366, 0.6822], ["O", 0.1332, 0.726, 0.689], ["O", 0.948, 0.0891, 0.5881], ["Ti", 0.3532, 0.4575, 0.6497], ["O", 0.7542, 0.7549, 0.5576], ["O", 0.1337, 0.2736, 0.8253], ["O", 0.6626, 0.8115, 0.8923], ["O", 0.0002, 0.4503, 0.7934], ["O", 0.2027, 0.6007, 0.7545], ["O", 0.9977, 0.5334, 0.9132], ["O", 0.3704, 0.5694, 0.8467], ["O", 0.8769, 0.8421, 0.7027], ["N", 0.4425, 0.5865, 0.6395], ["O", 0.9274, 0.0278, 0.5068], ["Al", 0.8372, 0.8937, 0.5262], ["Al", 0.2602, 0.3322, 0.747], ["Ti", 0.9756, 0.3135, 0.8316], ["N", 0.3705, 0.7834, 0.7211], ["Ti", 0.6801, 0.4445, 0.8345], ["Ti", 0.2689, 0.8235, 0.6818], ["O", 0.4636, 0.7657, 0.8821], ["O", 0.2804, 0.2012, 0.5483], ["O", 0.4101, 0.6019, 0.5008], ["O", 0.5943, 0.6988, 0.4717], ["Al", 0.4042, 0.696, 0.6006], ["N", 0.4395, 0.1824, 0.8304], ["Al", 0.8566, 0.1222, 0.5444], ["N", 0.0472, 0.0303, 0.735], ["O", 0.7436, 0.0095, 0.547], ["O", 0.0804, 0.7086, 0.9705], ["Ti", 0.5353, 0.8791, 0.923]]}, "definitions": "The barrier for holes is the channel's valence edge less the insulator's, and that for electrons is the insulator's conduction edge less the channel's. By our own rule, the glass's valence edge passes over one filled level for every 20 anions, which in oxides usually puts it 0.2 to 0.7 eV under the highest, and with nitrogen can put it further. Its conduction edge passes over up to as many empty levels that are spread over fewer than ten atoms.", "notes_on_the_results": {"caveats": ["The channel has next to no gap in this calculation, and any that the real one has would lower the barrier for electrons."], "why_null": "Most of this design's stacks have no gap, so charge can cross their interfaces and pin the line-up. The mean barriers are left null, as are those of each stack with no gap."}, "run_times": ["r²SCAN and HSE06 on the channel's crystal in our DFT code (8 atoms): 55 s on 16 vCPUs (Intel Xeon).", "melt, quench and vibrations of the glass with PET-MAD, 6 runs (116 atoms): 3,328 to 3,561 s each on 4 vCPUs (AMD EPYC).", "r²SCAN relaxation of the glass in our DFT code, 6 runs (116 atoms): 139 to 421 s each on 16 vCPUs (AMD EPYC, Intel Xeon).", "levels of the glass in our DFT code, once with HSE06 and twice with dielectric-dependent PBE0, 6 runs (116 atoms): 267 to 682 s each on 16 vCPUs (AMD EPYC, Intel Xeon).", "melt and quench of the insulator on the channel with PET-MAD, 10 runs (253 atoms): 645 to 1,975 s each on 16 vCPUs (AMD EPYC, Intel Xeon).", "r²SCAN relaxation of the stack in our DFT code, 10 runs (253 atoms): 251 to 527 s each on 16 vCPUs (AMD EPYC, Intel Xeon)."]}